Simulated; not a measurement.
{"formula": "UO2(H3PO2)(H2PO2)2", "space_group": "P2_12_12_1", "property": "orbital make-up of the electronic states", "method": {"name": "r²SCAN, with Löwdin's projections of the states", "program": "our DFT code", "known_error": "In our tests on 61 crystals, our DFT code and VASP agreed within 0.05 eV on a centre and 1 point on a share nine times in ten, but another choice of orbitals often changes a share by 10 to 60% of itself, and typically moves a centre by 0.1 eV, or by 0.3 for an early metal's d and 0.7 for a metal's p."}, "notes": ["Our DFT code projects the states on free atoms' orbitals, made orthogonal by Löwdin's method, and our own script averages over energy, so counts and shares are approximate.", "A shell's centre is the mean energy of the middle 80% of its filled states, over all its element's atoms, and its marks are the means around their 10% and 90% points. Its count includes its share of the bonds, so a formally empty shell has one too.", "What a shell has below the lowest energy that is counted, as in the 2s bands of N, O and F, is left out, so its count can be short.", "Energies are from the valence-band top, and states are counted down to −12 eV. A shell may have gaps between its marks, so its centre is a mean and needn't be a level. Weight in a distant band can pull a mark far out, and the centre too.", "In reality the 5f states of U are much changed by spin–orbit coupling and by correlation, which are left out, so their figures are only a rough guide.", "The shares of the highest filled and the lowest empty state are means over any states that are degenerate with them. Those within 0.3 eV can differ, since a flatter band nearby can outweigh that state.", "The rest of the states lies in shells that aren't named, such as most elements' outer s, or in no orbital, as between the atoms. Most metals' empty p shells aren't projected on, so their neighbours' counts and shares take in part of that weight.", "The d shell of U is wide enough to take in part of the neighbours' states, so its weight in the filled states can be too high.", "The remaining notes are on the crystal's structure and ground state.", "Where empty 5f levels set the gap, that in r²SCAN can be far narrower than a hybrid functional's, and we haven't tested it against measurement.", "With spin–orbit coupling a gap in r²SCAN is usually too narrow, so it needn't be nearer the real one than the gap without."], "caution": "The crystal's structure or ground state is in some doubt; see the notes after the results.", "structure": {"cell": {"a": 7.157, "b": 7.18, "c": 17.612}, "sites": [["U", "4a", 0.1936, 0.0243, 0.3772], ["H", "4a", -0.0001, 0.574, 0.3982], ["H", "4a", 0.0887, 0.9332, 0.5582], ["H", "4a", 0.1027, 0.6791, 0.7019], ["H", "4a", 0.2155, 0.2763, 0.5631], ["H", "4a", 0.2266, 0.4936, 0.2818], ["H", "4a", 0.2238, 0.8062, 0.1844], ["H", "4a", 0.2341, 0.5439, 0.4814], ["P", "4a", 0.0532, 0.616, 0.4729], ["P", "4a", 0.1394, 0.1933, 0.6279], ["P", "4a", 0.2143, 0.3539, 0.2261], ["O", "4a", 0.0327, 0.7931, 0.845], ["O", "4a", 0.0649, 0.8287, 0.4789], ["O", "4a", 0.0761, 0.0227, 0.9713], ["O", "4a", 0.1132, 0.9819, 0.6108], ["O", "4a", 0.1072, 0.4331, 0.1587], ["O", "4a", 0.1011, 0.2189, 0.4281], ["O", "4a", 0.1338, 0.1778, 0.2614], ["O", "4a", 0.22, 0.1762, 0.8294]], "relaxed_in": "r²SCAN", "starting_structure": "a calculated one from the Materials Project"}, "values": {"filled_shells": {"U 6d": {"electrons_per_atom": 1.7, "centre_eV": -3.38, "lower_mark_eV": -5.6, "upper_mark_eV": -2.0}, "U 5f": {"electrons_per_atom": 2.6, "centre_eV": -1.6, "lower_mark_eV": -3.8, "upper_mark_eV": -0.3}, "H 1s": {"electrons_per_atom": 0.9, "centre_eV": -4.28, "lower_mark_eV": -9.1, "upper_mark_eV": -0.5}, "P 3p": {"electrons_per_atom": 1.9, "centre_eV": -5.01, "lower_mark_eV": -7.5, "upper_mark_eV": -3.0}, "O 2p": {"electrons_per_atom": 4.8, "centre_eV": -2.51, "lower_mark_eV": -5.9, "upper_mark_eV": -0.7}}, "shares_within_0.3_eV_of_the_valence_band_top_percent": {"O 2p": 58, "H 1s": 18, "U 5f": 15, "P 3p": 2, "the rest": 7}, "shares_within_0.3_eV_of_the_conduction_band_bottom_percent": {"U 5f": 94, "O 2p": 4, "U 6d": 1, "the rest": 1}, "shares_of_the_highest_filled_state_percent": {"O 2p": 55, "U 5f": 20, "H 1s": 16, "P 3p": 1, "the rest": 8}, "shares_of_the_lowest_empty_state_percent": {"U 5f": 97, "O 2p": 1, "the rest": 1}}, "ground_state": {"method": "r²SCAN", "program": "our DFT code", "energy_above_hull_meV_per_atom": 109, "magnetic_order": "none"}, "notes_on_the_results": {"notes": ["The remaining notes are on the crystal's structure and ground state.", "The ground state's band edges weren't searched for again with spin–orbit coupling, so its gap with that may be too wide."]}, "run_times": {"this_property": ["Our DFT code, r²SCAN single point with density of states (76 atoms, 48 k-points, 256-point k-mesh for the density of states): 7.8 min on 16 vCPUs (AMD EPYC)."]}}